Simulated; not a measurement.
{"formula": "Ti3TaN", "space_group": "Pm-3m", "property": "orbital make-up of the electronic states", "method": {"name": "r²SCAN, with Löwdin's projections of the states", "program": "our DFT code", "known_error": "In our tests on 61 crystals, our DFT code and VASP agreed within 0.05 eV on a centre and 1 point on a share nine times in ten, but another choice of orbitals often changes a share by 10 to 60% of itself, and typically moves a centre by 0.1 eV, or by 0.3 for an early metal's d and 0.7 for a metal's p."}, "notes": ["Our DFT code projects the states on free atoms' orbitals, made orthogonal by Löwdin's method, and our own script averages over energy, so counts and shares are approximate.", "A shell's centre is the mean energy of the middle 80% of its filled states, over all its element's atoms, and its marks are the means around their 10% and 90% points. Its count includes its share of the bonds, so a formally empty shell has one too.", "What a shell has below the lowest energy that is counted, as in the 2s bands of N, O and F, is left out, so its count can be short.", "Energies are from the Fermi level, and states are counted down to −12 eV. A shell may have gaps between its marks, so its centre is a mean and needn't be a level. Weight in a distant band can pull a mark far out, and the centre too.", "Densities of states are of both spins, and are converged to about 5%, except beside narrow peaks and in dips. Those at the Fermi level are averaged over about 0.1 eV, so beside a steep edge they take in its tail.", "The rest of the states lies in shells that aren't named, such as most elements' outer s, or in no orbital, as between the atoms. Most metals' empty p shells aren't projected on, so their neighbours' counts and shares take in part of that weight.", "These states are calculated without spin–orbit coupling, which would split Ta 5d."], "values": {"filled_shells": {"Ti 3d": {"electrons_per_atom": 2.8, "centre_eV": -1.76, "lower_mark_eV": -4.9, "upper_mark_eV": -0.4}, "Ta 5d": {"electrons_per_atom": 4.1, "centre_eV": -1.33, "lower_mark_eV": -2.9, "upper_mark_eV": -0.4}, "N 2p": {"electrons_per_atom": 4.2, "centre_eV": -4.99, "lower_mark_eV": -6.1, "upper_mark_eV": -3.3}}, "states_at_the_fermi_level_per_eV_per_atom": 0.52, "mean_states_per_eV_per_atom_in_ranges_from_the_fermi_level": {"−1.5 to 0 eV": 1.03, "−0.3 to 0 eV": 0.57, "0 to 0.3 eV": 0.49, "0 to 1.5 eV": 0.82}, "shares_at_the_fermi_level_percent": {"Ti 3d": 58, "Ta 5d": 23, "N 2p": 1, "the rest": 18}, "states_at_the_fermi_level_per_eV_per_atom_of_its_element": {"Ti 3d": 0.5, "Ta 5d": 0.6, "N 2p": 0.019}}, "structure": {"cell": {"a": 4.164}, "sites": [["Ti", "3c", 0, 0.5, 0.5], ["Ta", "1a", 0, 0, 0], ["N", "1b", 0.5, 0.5, 0.5]], "relaxed_in": "r²SCAN", "starting_structure": "a calculated one from the Open Quantum Materials Database"}, "ground_state": {"method": "r²SCAN", "program": "our DFT code", "energy_above_hull_meV_per_atom": 77, "magnetic_order": "none"}, "notes_on_the_results": {"notes": ["Within 1.5 eV of the Fermi level the density of states, per eV and atom and averaged over about 0.1 eV, is highest (1.64) at −0.75 eV. It stays above half of that from −1.88 to −0.33 eV, which reaches beyond those 1.5 eV. Within 1.5 eV of the Fermi level it is lowest (0.39) at +0.50 eV."]}, "run_times": {"this_property": ["Our DFT code, r²SCAN single point with density of states (5 atoms, 9×9×9 k-mesh, 16×16×16 k-mesh for the density of states): 12 s on 4 vCPUs (AMD EPYC)."]}}